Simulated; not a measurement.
{"formula": "Ti4Ta2Al3N3", "space_group": "C2/c", "property": "orbital make-up of the electronic states", "method": {"name": "r²SCAN, with Löwdin's projections of the states", "program": "our DFT code", "known_error": "In our tests on 61 crystals, our DFT code and VASP agreed within 0.05 eV on a centre and 1 point on a share nine times in ten, but another choice of orbitals often changes a share by 10 to 60% of itself, and typically moves a centre by 0.1 eV, or by 0.3 for an early metal's d and 0.7 for a metal's p."}, "notes": ["Our DFT code projects the states on free atoms' orbitals, made orthogonal by Löwdin's method, and our own script averages over energy, so counts and shares are approximate.", "A shell's centre is the mean energy of the middle 80% of its filled states, over all its element's atoms, and its marks are the means around their 10% and 90% points. Its count includes its share of the bonds, so a formally empty shell has one too.", "What a shell has below the lowest energy that is counted, as in the 2s bands of N, O and F, is left out, so its count can be short.", "Energies are from the Fermi level, and states are counted down to −12 eV. A shell may have gaps between its marks, so its centre is a mean and needn't be a level. Weight in a distant band can pull a mark far out, and the centre too.", "Densities of states are of both spins, and are converged to about 5%, except beside narrow peaks and in dips. Those at the Fermi level are averaged over about 0.1 eV, so beside a steep edge they take in its tail.", "The rest of the states lies in shells that aren't named, such as most elements' outer s, or in no orbital, as between the atoms. Most metals' empty p shells aren't projected on, so their neighbours' counts and shares take in part of that weight.", "These states are calculated without spin–orbit coupling, which would split Ta 5d."], "values": {"filled_shells": {"Ti 3d": {"electrons_per_atom": 2.8, "centre_eV": -2.58, "lower_mark_eV": -6.5, "upper_mark_eV": -0.4}, "Ta 5d": {"electrons_per_atom": 3.7, "centre_eV": -3.25, "lower_mark_eV": -6.9, "upper_mark_eV": -0.7}, "Al 3p": {"electrons_per_atom": 2.3, "centre_eV": -3.26, "lower_mark_eV": -7.1, "upper_mark_eV": -1.3}, "N 2p": {"electrons_per_atom": 4.1, "centre_eV": -6.14, "lower_mark_eV": -7.5, "upper_mark_eV": -4.6}}, "states_at_the_fermi_level_per_eV_per_atom": 0.29, "mean_states_per_eV_per_atom_in_ranges_from_the_fermi_level": {"−1.5 to 0 eV": 0.38, "−0.3 to 0 eV": 0.34, "0 to 0.3 eV": 0.32, "0 to 1.5 eV": 0.61}, "shares_at_the_fermi_level_percent": {"Ti 3d": 59, "Ta 5d": 24, "Al 3p": 7, "N 2p": 5, "the rest": 5}, "states_at_the_fermi_level_per_eV_per_atom_of_its_element": {"Ti 3d": 0.52, "Ta 5d": 0.43, "Al 3p": 0.08, "N 2p": 0.064}}, "structure": {"cell": {"a": 8.954, "b": 5.171, "c": 14.094, "beta": 102.21}, "sites": [["Ti", "8f", 0.1122, 0.0829, 0.0871], ["Ti", "8f", 0.2207, 0.0836, 0.4129], ["Ta", "8f", 0.0535, 0.4163, 0.9099], ["Al", "4e", 0, 0.9231, 0.25], ["Al", "8f", 0.1698, 0.4135, 0.25], ["N", "4c", 0.25, 0.25, 0], ["N", "8f", 0.0846, 0.2464, 0.5]], "relaxed_in": "r²SCAN", "starting_structure": "a calculated one from the Open Quantum Materials Database"}, "ground_state": {"method": "r²SCAN", "program": "our DFT code", "energy_above_hull_meV_per_atom": 75, "magnetic_order": "none"}, "notes_on_the_results": {"notes": ["Within 1.5 eV of the Fermi level the density of states, per eV and atom and averaged over about 0.1 eV, is highest (1.03) at +1.20 eV. Within 1.5 eV of the Fermi level it is lowest (0.29) at the Fermi level."]}, "run_times": {"this_property": ["Our DFT code, r²SCAN single point with density of states (24 atoms, 192 k-points, 1,125-point k-mesh for the density of states): 2.8 min on 16 vCPUs (Intel Xeon)."]}}